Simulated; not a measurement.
{"formula": "YIrZn", "space_group": "Pnma", "property": "optical response and colour of a metal", "method": {"name": "r²SCAN", "program": "dft", "known_error": "In our tests on 21 metals, its reflectance near 633 nm missed the measured one by 4 percentage points in the median, but by 19 to 28 in copper, TiN and AuAl₂, and in an earlier test by 38 in VN."}, "notes": ["The spectrum is that of independent particles, without local fields or spin–orbit coupling. The free electrons' damping isn't calculated, but taken as 0.1 eV. The transitions between bands are smeared by 0.1 eV, and their lifetimes, which would smooth peaks and dips, are left out.", "A reflectance is a flat surface's at normal incidence, and the colour is that of its mirror reflection in daylight. They and ε are means over polarisations. The film is free-standing and has that mean ε, and the sunlight is AM1.5G. The sphere is far smaller than the wavelength, and a value for a range is a mean over photon energy.", "The lowest plasmon is taken as the first energy at which ε₁ rises through zero with an ε₂ under 2, or under 5 if that zero is sharp. The strongest peak of energy loss can lie far higher. Over 8 eV ε₁ often grazes zero, so the plasmon can be many eV wide, and another zero could have counted. Its energy hasn't been tested against measurement."], "structure": {"cell": {"a": 6.904, "b": 4.115, "c": 7.949}, "sites": [["Y", "4c", 0.0285, 0.25, 0.1853], ["Ir", "4c", 0.2648, 0.25, 0.8827], ["Zn", "4c", 0.1465, 0.25, 0.5679]], "relaxed_in": "r²SCAN", "starting_structure": "a guess, made by putting other elements into another crystal's structure, and relaxing or resizing it with learned potentials"}, "values": {"unscreened_plasma_energy_of_free_electrons_eV": 3.91, "least_unscreened_plasma_energy_over_polarisations_eV": 3.33, "polarisation_of_plasmon_and_onset": "along b", "lowest_plasmon_eV": 14.76, "interband_onset_eV": null, "reflectance_percent": {"450 nm": 56, "550 nm": 57, "633 nm": 57, "650 nm": 56}, "permittivity_at_633_nm": {"ε1": 1.6, "ε2": 25}, "interband_ε2": {"0.5 eV": 45, "0.75 eV": 30, "1 eV": 33, "1.25 eV": 35, "1.5 eV": 27, "2 eV": 25, "3 eV": 18, "5 eV": 5.6}, "colour_CIELAB": {"L*": 80, "a*": 0, "b*": 0, "C*": 1}, "sunlight_absorbed_by_an_opaque_piece_percent": 41, "daylight_through_a_10_nm_film_percent": 18, "width_of_hyperbolic_range_eV": 0.0, "absorption_of_a_small_sphere_in_water_um2_per_um3": {"400 to 700 nm": 12, "700 to 1350 nm": 4.5}, "mean_interband_ε2_from_800_to_2500_nm": 33}, "ground_state": {"method": "r²SCAN", "program": "dft", "energy_above_hull_meV_per_atom": 0, "magnetic_order": "none"}, "notes_on_the_results": {"notes": ["The free electrons' plasma energy is 3.91 eV (3.7 along a, 4.6 along b and 3.3 along c). The plasmon is given for light polarised along b, where the crystal conducts best. That polarisation's ε₁ first rises through zero at 0.94 eV, but with an ε₂ of 31 that is too damped to count as a plasmon. The lowest zero that is sharp, or has little loss, is the plasmon at 14.76 eV.", "For light polarised along b, the ε₂ of the transitions between bands is already over 1 at 0.3 eV, the lowest energy that is looked at, so no onset is given. A clear window, in which it stays under 1 just above the plasmon, is looked for only where the plasmon lies under 5 eV.", "At 633 nm, by axis, ε is 4.5 + 28i along a, −0.23 + 26i along b and 0.39 + 22i along c. Depending on the polarisation, it reflects 57% along a, 58% along b and 55% along c, a contrast of 3 points.", "The absorption of a small sphere of it in water has no strong, clear peak between 0.5 and 5 eV, but rises to 91 μm² per μm³ by 5 eV. The sphere's plasmon needs ε₁ near −3.5 and a small ε₂.", "From 2.00 eV to 2.49 eV, ε₁ is negative for one polarisation and positive for another, and that is the widest of several such stretches. But to count as hyperbolic it has to be larger in size than ε₂ in both, and no such range is 0.05 eV wide. Within that stretch it comes nearest at 2.32 eV, where ε is −3.6 + 24i along a, −2.7 + 25i along b and 1.2 + 19i along c."]}, "run_times": {"this_property": ["r²SCAN single point with independent-particle optics (12 atoms, 280 k-points, 140-point k-mesh for the optics, 188 bands, k·p interpolation between the k-points): 2.3 min on 4 vCPUs (AMD EPYC)."]}}